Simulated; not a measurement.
{"formula": "CsBa2PuO5", "space_group": "Immm", "property": "band gap", "method": {"name": "HSE06, without phonons or spin–orbit coupling", "program": "dft", "known_error": "We have no test on such magnets, and in our tests on four magnetic dioxides of actinides HSE06 missed the measured gap by 0.3 eV on average."}, "notes": ["The least direct gap is taken within one spin.", "Spin–orbit coupling, which is left out, splits a partly filled f shell, and may change this gap markedly.", "Coordinates of k are in the reciprocal axes of the conventional cell.", "The remaining notes are on the crystal's structure and ground state.", "A partly filled 5f shell has several states in r²SCAN, and a calculation can end in one that is up to 0.1 eV per atom above the lowest, with another gap and another ranking of the magnetic orders.", "r²SCAN puts the filled 5f levels of plutonium too high and the empty ones too low, so the real gap may be much wider than r²SCAN's, as it was by 1.5 to 2 eV in our tests of three dioxides.", "r²SCAN can choose the wrong magnetic order, or give one to a crystal that really has none."], "caution": "The crystal's structure or ground state is in some doubt; see the notes after the results.", "structure": {"cell": {"a": 4.412, "b": 6.7, "c": 12.173}, "sites": [["Cs", "2a", 0, 0, 0], ["Ba", "4j", 0.5, 0, 0.2743], ["Pu", "2c", 0.5, 0.5, 0], ["O", "2d", 0.5, 0, 0.5], ["O", "8l", 0, 0.2108, 0.3694]], "relaxed_in": "r²SCAN", "starting_structure": "a calculated one from the Alexandria database"}, "values": {"band_gap_eV": 2.7, "gap_type": "indirect", "valence_top_at": "Γ", "conduction_bottom_at": "zone-boundary point k = (0.5, 0, 0.5)", "least_direct_gap_eV": 2.84, "least_direct_gap_at": "zone-boundary point k = (0, 0, 1)", "band_gap_with_spin_orbit_eV": null}, "ground_state": {"method": "r²SCAN", "program": "dft", "energy_above_hull_meV_per_atom": 0, "band_gap_eV": 1.08, "band_gap_with_spin_orbit_eV": 1.04, "magnetic_order": "ferromagnetic", "kind_of_order_is_decided_in_this_method": false}, "notes_on_the_results": {"notes": ["Both edges belong to the majority spin.", "HSE06 with spin–orbit coupling isn't set up here for magnets. The change that the coupling makes in r²SCAN would leave a gap of 2.67 eV, but what it does to this partly filled shell there needn't hold in HSE06.", "The remaining notes are on the crystal's structure and ground state.", "The ground state's moments on plutonium are the spins alone, without the orbital moments that spin–orbit coupling brings. The real moments on plutonium, and their order, may be quite different, or they may vanish.", "The magnetic order is undecided, since the lowest states are too close to rank with confidence.", "A distortion to a lower symmetry strains the crystal by up to 0.3% and shifts atoms by up to 0.04 Å, which is averaged out in the structure that is given.", "A run with spin–orbit coupling can settle in several states, so it was started both afresh and from the saved density of a run without the coupling. The start from the density gives the values with the coupling, since it ended 90 meV per Pu atom below the fresh start, which had a gap of 0.84 eV. These starts can't rule out a still lower state. Each run that read the density was on the DFT code, and its time includes a repeat of the run that saved it."]}, "run_times": {"this_property": ["HSE06 single point with band energies, 2 runs (9 atoms, 45 k-points, bands at 8 k-points, spin-polarised): 3.5 to 7.0 min each on 16 vCPUs (Intel Xeon).", "PBEsol+U single point, 2 runs (9 atoms, 16 k-points, spin-polarised): 13 to 17 s each on 4 vCPUs (Intel Xeon).", "PBEsol+U search for the lowest filling of the orbitals (9 atoms, 16 k-points, spin-polarised, light settings): 34 s on 4 vCPUs (Intel Xeon).", "Together these used 2.9 vCPU-hours."]}}